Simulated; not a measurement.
{"title": "Si₂H₆(g) → SiH₃* + SiH₃*, at the two atoms of one dimer (bare Si and bare Si) on otherwise H-covered Si₀.₂₅Ge₀.₇₅(001)-2×1", "sort": "dissociative adsorption", "process": "epitaxy on Si₀.₂₅Ge₀.₇₅ from the vapour, or its doping, pretreatment or contamination", "equation": "Si₂H₆(g) → SiH₃* + SiH₃*", "surface": "H-covered Si₀.₂₅Ge₀.₇₅(001)-2×1: rows of dimers, eight to a cell. Each dangling bond bears H, except at the reacting site. The site is the two atoms of one dimer (Si and Si), which are bare. What it costs to uncover a site isn't counted. In the equation, * marks a group on the surface.", "molecules": ["disilane"], "series": [{"series": "dissociative adsorption, as the crystal changes (reaction: Si₂H₆(g) → SiH₃* + SiH₃*; face: (001)-2×1; cover of the other sites: H; site: the two atoms of one dimer)", "what_changes": "the crystal", "here": "Si₀.₂₅Ge₀.₇₅, at the two atoms of one dimer (bare Si and bare Si)"}, {"series": "dissociative adsorption, as the reaction changes (crystal: Si₀.₂₅Ge₀.₇₅; face: (001)-2×1; cover of the other sites: H; at the two atoms of one dimer (bare Si and bare Si))", "what_changes": "the reaction", "here": "Si₂H₆(g) → SiH₃* + SiH₃*"}, {"series": "dissociative adsorption, as the strain changes (reaction: Si₂H₆(g) → SiH₃* + SiH₃*; crystal: Si₀.₂₅Ge₀.₇₅; face: (001)-2×1; cover of the other sites: H; at the two atoms of one dimer (bare Si and bare Si))", "what_changes": "the strain", "here": "none"}], "method": {"slab": "The slab has 7 atomic layers, and was built at the weighted mean of the r²SCAN+rVV10 lattice constants of Si and Ge. Its atoms are in one fixed random arrangement, apart from the site's, and other arrangements would give other values. Its lowest two layers are held, as is the underside's ending of H. The top's reconstruction and cover were chosen, and weren't tested against others. For this record DFT relaxed all but the 64 held atoms of the slab's 158 (Ge₈₃Si₂₉H₄₆), in a periodic cell of 15.84 by 15.84 Å at 90° (2.51 nm²) that is 27.5 Å high.", "dft": "Plane-wave PAW DFT in our DFT code, with a cutoff of 510 eV (around which the plane waves fade out), the single k-point (0.25, 0.25), Gaussian smearing of 0.02 eV and a dipole correction. Each gas is one molecule in a box, at the same cutoff. Structures were converged on r²SCAN+rVV10's own forces, to 0.03 eV/Å unless a doubt says otherwise, by our optimiser, in which a learned potential only chooses the next point. Each energy is then a single point with a search for lower electronic states, magnetic ones included. The values in HSE06-D3(BJ), rev-vdW-DF2 and RPBE are such single points on r²SCAN+rVV10's structures, and not those methods' own minima or saddles. RPBE has no dispersion term, so can put a state that dispersion binds, as it does a large adsorbed molecule, far too high.", "search": "Paths were searched with the potential PET-MAD (PET-MAD-S 1.6, learned from r²SCAN without spin), with D3(BJ) added. From 2 choices of reacting atoms it relaxed 123 poses with the bonds half made, tried to climb from 21 of them to saddles, and drove the bonds from 10 other starts, and found 13 paths, repeats included. 5 of the lowest paths were then tried in DFT. The record gives one that runs downhill from the gas if there is one, and otherwise the lowest, preferring those without side reactions. Each saddle has a negative curvature in DFT, and was followed down on both sides. A lower path, or another reaction altogether, may exist. Any barrier between the gas and the path's start wasn't searched for in DFT.", "clusters": "A value “on a cluster” is the slab's in HSE06-D3(BJ), plus the named method's less HSE06-D3(BJ)'s on H18Ge6Si5, which is cut from each structure around the reacting atoms, with H on its 12 cut bonds. A gas is its own cluster. Those runs are our DFT code's, all-electron and scalar-relativistic, with the functionals in x2c-TZVPPall with added diffuse functions, and with no counterpoise correction. Whatever the cluster leaves out, such as most of a molecule's binding by dispersion, stays the hybrid's. As a test of the cut, the change from r²SCAN+rVV10 to HSE06-D3(BJ) in the barrier differs by 0.01 eV between cluster and slab, or 2% of that value.", "zero_point_terms": "They are harmonic, from the vibrations of 14 atoms at and around the reacting bonds, with all the others held. Each is for r²SCAN+rVV10's own states, and needn't suit a method whose value is between others.", "warnings": "The optimiser's points go through the program's interface for dynamics, which can warn of a trajectory's energy whenever the search jumps to an unrelated structure. A real change of electronic state at a given structure shows against its single point, and is then listed as a doubt."}, "known_errors": ["This sort of step missed our check against measurements. Against 3 measured activation energies of hydrides' and HCl's sticking on Si(001) and Ge(001), with zero-point terms added and the lowest of our mechanisms for each, r²SCAN+rVV10 was off by 0.33 eV on average (98% of their mean size), and too low in each. On the same structures the error was 0.26 eV (77%) in HSE06-D3(BJ), 0.21 eV (62%) in rev-vdW-DF2, 0.19 eV (57%) in RPBE. An apparent activation energy of sticking is only a rough measure of the saddle's energy from the gas.", "In 94 random steps of this kind, a second search with two to four times the tries found a path more than 0.1 eV lower, or one with no barrier, in 6, where barriers averaged 1.0 eV. Six slower ones hadn't ended, and neither search can find a mechanism that wasn't among its routes.", "On our structures, mostly of non-metals, VASP's single points repeated 133 of r²SCAN+rVV10's barriers to 0.008 eV on average (1% of their mean size), and 159 reaction energies to 0.012 eV (1%). A finer k-mesh moved such values by under 0.01 eV on average (under 1%), and by 0.17 eV at most.", "Energies are electronic ones, extrapolated to no smearing, with no zero-point, thermal or entropy terms and no spin–orbit coupling. They hold for this slab and coverage, and the slab's size wasn't varied for this case."], "reacting_bonds": {"site_and_mechanism": "SiH₃ goes to a surface Si atom and SiH₃ to the other", "bonds_to_form": ["Si159–Si11", "Si160–Si12"], "bonds_to_break": ["Si159–Si160"]}, "outcome": "One saddle was found on the path.", "values": [{"quantity": "barrier", "definition": "The energy of the saddle less that of the path's start.", "eV": {"r²SCAN+rVV10": 0.53, "HSE06-D3(BJ)": 0.58, "rev-vdW-DF2": 0.56, "RPBE": 0.56, "ωB97M-V on a cluster": 0.74}, "agreement": "The slab's 3 methods with dispersion span 0.05 eV, or 9% of r²SCAN+rVV10's value.", "zero_point_term_to_add_eV": {"r²SCAN+rVV10": -0.06}}, {"quantity": "saddle's energy from the gas", "definition": "The energy of the saddle less that of the reactants apart. It's negative where the saddle lies below the gas's level.", "eV": {"r²SCAN+rVV10": 0.09, "HSE06-D3(BJ)": -0.05, "rev-vdW-DF2": 0.16, "RPBE": 0.71, "ωB97M-V on a cluster": 0.17}, "agreement": "The slab's 3 methods with dispersion disagree on the sign, and span 0.21 eV. RPBE, without dispersion, has the same sign as r²SCAN+rVV10.", "zero_point_term_to_add_eV": {"r²SCAN+rVV10": -0.03}}, {"quantity": "reverse barrier", "definition": "The energy of the saddle less that of the path's end.", "eV": {"r²SCAN+rVV10": 2.72, "HSE06-D3(BJ)": 2.78, "rev-vdW-DF2": 2.55, "RPBE": 2.55, "ωB97M-V on a cluster": 2.93}, "agreement": "The slab's 3 methods with dispersion span 0.23 eV, or 8% of r²SCAN+rVV10's value.", "zero_point_term_to_add_eV": {"r²SCAN+rVV10": -0.07}}, {"quantity": "largest rise", "definition": "Each method's own largest rise from one state to a later one, between the reactants and the products, among the states that it calculated. In r²SCAN+rVV10 it's from the path's start to the saddle.", "eV": {"r²SCAN+rVV10": 0.53, "HSE06-D3(BJ)": 0.58, "rev-vdW-DF2": 0.56, "RPBE": 0.71, "ωB97M-V on a cluster": 0.74}, "agreement": "The slab's 3 methods with dispersion span 0.05 eV, or 9% of r²SCAN+rVV10's value.", "zero_point_term_to_add_eV": {"r²SCAN+rVV10": -0.06}}, {"quantity": "adsorption energy", "definition": "The energy of the path's start less that of the reactants apart. It's negative where the gas binds, before it reacts. Only places near the reacting sites were searched.", "eV": {"r²SCAN+rVV10": -0.44, "HSE06-D3(BJ)": -0.63, "rev-vdW-DF2": -0.4, "RPBE": 0.15, "ωB97M-V on a cluster": -0.56}, "agreement": "The slab's 3 methods with dispersion agree on the sign, and span 0.23 eV, or 52% of r²SCAN+rVV10's value. RPBE, without dispersion, has the opposite sign to r²SCAN+rVV10.", "zero_point_term_to_add_eV": {"r²SCAN+rVV10": 0.03}}, {"quantity": "reaction energy", "definition": "The energy of the path's end less that of the reactants apart. It's negative where the step releases energy. The product is the minimum in which this path ends, and may not be the lowest.", "eV": {"r²SCAN+rVV10": -2.63, "HSE06-D3(BJ)": -2.82, "rev-vdW-DF2": -2.39, "RPBE": -1.84, "ωB97M-V on a cluster": -2.75}, "agreement": "The slab's 3 methods with dispersion agree on the sign, and span 0.43 eV, or 16% of r²SCAN+rVV10's value. RPBE, without dispersion, has the same sign as r²SCAN+rVV10.", "zero_point_term_to_add_eV": {"r²SCAN+rVV10": 0.04}}], "rate_constants": {"about": "log₁₀ of rates in s⁻¹ over one saddle at one site, by harmonic transition-state theory. Each takes its method's energies, and r²SCAN+rVV10's quantum vibrations of the atoms that the zero-point terms cover, with those under 50 cm⁻¹ raised to that. The spread is that of the methods with dispersion. It isn't the whole error, since tunnelling, other paths, anharmonic motion and the other atoms' entropy are left out. None is given where a barrier is too low for the theory, or from a molecule that the method binds by under 3kT. They haven't been checked against measurements, and aren't rates of growth or etching.", "tables": [{"of": "From the gas over the saddle. It's for a free site and an ideal gas at 1 Torr, and holds while adsorbed molecules mostly desorb again. None is given where they would mostly fill the site.", "rates": [{"celsius": 300, "log10_per_second": {"r²SCAN+rVV10": 0.7, "HSE06-D3(BJ)": 1.9, "rev-vdW-DF2": 0.1, "RPBE": -4.8, "ωB97M-V on a cluster": 0.0}, "spread_in_decades": 1.9}, {"celsius": 400, "log10_per_second": {"r²SCAN+rVV10": 0.9, "HSE06-D3(BJ)": 1.9, "rev-vdW-DF2": 0.3, "RPBE": -3.8, "ωB97M-V on a cluster": 0.3}, "spread_in_decades": 1.6}, {"celsius": 500, "log10_per_second": {"r²SCAN+rVV10": 1.0, "HSE06-D3(BJ)": 1.9, "rev-vdW-DF2": 0.5, "RPBE": -3.0, "ωB97M-V on a cluster": 0.5}, "spread_in_decades": 1.4}]}, {"of": "From the path's start over the saddle. The molecule can desorb instead, so this doesn't rank gases by how readily they react.", "rates": [{"celsius": 300, "log10_per_second": {"r²SCAN+rVV10": 8.2, "HSE06-D3(BJ)": 7.8, "rev-vdW-DF2": 8.0, "RPBE": null, "ωB97M-V on a cluster": 6.4}, "spread_in_decades": 1.8}, {"celsius": 400, "log10_per_second": {"r²SCAN+rVV10": 8.8, "HSE06-D3(BJ)": 8.5, "rev-vdW-DF2": 8.6, "RPBE": null, "ωB97M-V on a cluster": 7.3}, "spread_in_decades": 1.5}, {"celsius": 500, "log10_per_second": {"r²SCAN+rVV10": 9.3, "HSE06-D3(BJ)": 9.0, "rev-vdW-DF2": 9.1, "RPBE": null, "ωB97M-V on a cluster": 8.0}, "spread_in_decades": 1.3}]}, {"of": "Backwards from the path's end over the saddle.", "rates": [{"celsius": 300, "log10_per_second": {"r²SCAN+rVV10": -11.5, "HSE06-D3(BJ)": -11.9, "rev-vdW-DF2": -9.9, "RPBE": -10.0, "ωB97M-V on a cluster": -13.3}, "spread_in_decades": 3.4}, {"celsius": 400, "log10_per_second": {"r²SCAN+rVV10": -8.0, "HSE06-D3(BJ)": -8.4, "rev-vdW-DF2": -6.7, "RPBE": -6.7, "ωB97M-V on a cluster": -9.5}, "spread_in_decades": 2.8}, {"celsius": 500, "log10_per_second": {"r²SCAN+rVV10": -5.4, "HSE06-D3(BJ)": -5.8, "rev-vdW-DF2": -4.3, "RPBE": -4.3, "ωB97M-V on a cluster": -6.8}, "spread_in_decades": 2.5}]}]}, "states": {"about": "All of these are r²SCAN+rVV10's, unless a key names another method. An atom's number is its place in the cell, and a bonded neighbour is any atom within about 1.3 times the sum of the covalent radii, which at a saddle can be a mere contact. Energies count from the surface before the step, with any arriving gas far away. An imaginary wavenumber is from DFT's curvature along a direction that the optimiser's model gave, so its size is a lower limit. Stiff vibrations are the harmonic ones above 1300 cm⁻¹, of the atoms around the reacting bonds alone. Bader's charges are left out where their basins were doubtful, and on a slab with covalent bonds between like atoms, where their signs can mislead. Löwdin's are on another scale, and are too positive by the electrons that their orbitals miss, as their mean shows. A slab's gap and edges are those of the whole thin slab at its k-points, surface states and underside included, so they aren't the material's own. Those points omit Γ, so they can overstate even the slab's gap, and serve only to compare states. Where a molecule has no bound empty level, its LUMO is a state of its box. The dipole is the whole cell's, and is positive where its positive end is on top.", "in_order": [{"state": "the surface before the step", "is": "a minimum", "bonded_neighbours_Å": {"Si11": "Si12 2.30, Ge23 2.38, Ge27 2.39", "Si12": "Si11 2.30, Ge24 2.43, Ge28 2.43"}, "loewdin_charges_e": {"Si11": 0.24, "Si12": -0.09, "mean of all atoms": 0.03}, "gap_eV": {"r²SCAN+rVV10": 1.18, "HSE06-D3(BJ)": 1.54}, "band_edges_from_the_vacuum_eV": {"r²SCAN+rVV10": {"highest_filled": -5.04, "lowest_empty": -3.86}, "HSE06-D3(BJ)": {"highest_filled": -5.2, "lowest_empty": -3.66}}, "dipole_e_Å": 0.13}, {"state": "the arriving gas", "is": "a molecule of Si₂H₆", "lengths_Å": {"Si159–Si160": 2.34}, "stiff_vibrations_per_cm": [2209, 2214, 2215, 2216, 2224, 2225], "bonded_neighbours_Å": {"Si159": "H164 1.48, H165 1.48, H166 1.48, Si160 2.34", "Si160": "H163 1.48, H162 1.48, H161 1.48, Si159 2.34"}, "loewdin_charges_e": {"Si159": 0.4, "Si160": 0.4, "mean of all atoms": 0.05}, "homo_lumo_gap_eV": {"r²SCAN+rVV10": 7.19, "HSE06-D3(BJ)": 7.45}}, {"state": "the path's start", "is": "a minimum", "energy_eV": -0.44, "lengths_Å": {"Si159–Si11": 2.96, "Si160–Si12": 3.59, "Si159–Si160": 2.34}, "stiff_vibrations_per_cm": [1754, 2172, 2185, 2235, 2249, 2255], "bonded_neighbours_Å": {"Si11": "H166 1.77, Si12 2.38, Ge23 2.40, Ge27 2.41", "Si12": "Si11 2.38, Ge24 2.44, Ge28 2.44", "Si159": "H165 1.48, H164 1.49, H166 1.57, Si160 2.34", "Si160": "H163 1.48, H162 1.48, H161 1.49, Si159 2.34"}, "loewdin_charges_e": {"Si11": 0.28, "Si12": -0.17, "Si159": 0.49, "Si160": 0.41, "mean of all atoms": 0.03}, "gap_eV": {"r²SCAN+rVV10": 1.59, "HSE06-D3(BJ)": 2.0}, "dipole_e_Å": 0.47, "other_bonds_since_the_reactants": "Si11–H166 formed"}, {"state": "the saddle", "is": "a saddle", "energy_eV": 0.09, "lengths_Å": {"Si159–Si11": 2.9, "Si160–Si12": 2.58, "Si159–Si160": 2.46}, "angles_deg": {"Si160–Si159–Si11": 95, "Si159–Si160–Si12": 80}, "imaginary_wavenumber_per_cm": 238, "stiff_vibrations_per_cm": [1539, 1940, 2028, 2078, 2157, 2191], "bonded_neighbours_Å": {"Si11": "H166 1.68, Si12 2.37, Si159 2.90, Ge23 2.40, Ge27 2.40", "Si12": "Si11 2.37, Si160 2.58, Ge28 2.41, Ge24 2.41", "Si159": "H165 1.50, H164 1.51, H166 1.65, Si160 2.46, Si11 2.90", "Si160": "H162 1.49, H163 1.51, H161 1.52, Si159 2.46, Si12 2.58"}, "loewdin_charges_e": {"Si11": 0.24, "Si12": -0.02, "Si159": 0.39, "Si160": 0.38, "mean of all atoms": 0.03}, "gap_eV": {"r²SCAN+rVV10": 1.36, "HSE06-D3(BJ)": 1.78}, "dipole_e_Å": 0.06, "other_bonds_since_the_reactants": "Si11–H166 formed"}, {"state": "the path's end", "is": "a minimum", "energy_eV": -2.63, "lengths_Å": {"Si159–Si11": 2.33, "Si160–Si12": 2.33, "Si159–Si160": 4.1}, "stiff_vibrations_per_cm": [2194, 2196, 2204, 2205, 2208, 2211], "bonded_neighbours_Å": {"Si11": "Si159 2.33, Si12 2.41, Ge23 2.41, Ge27 2.42", "Si12": "Si160 2.33, Si11 2.41, Ge24 2.41, Ge28 2.41", "Si159": "H166 1.49, H165 1.49, H164 1.49, Si11 2.33", "Si160": "H161 1.49, H162 1.49, H163 1.49, Si12 2.33"}, "loewdin_charges_e": {"Si11": 0.06, "Si12": 0.06, "Si159": 0.4, "Si160": 0.4, "mean of all atoms": 0.03}, "gap_eV": {"r²SCAN+rVV10": 1.84, "HSE06-D3(BJ)": 2.25}, "dipole_e_Å": 0.18}]}, "structures": {"about": "Positions in Å of the reacting groups and the atoms that hold them, with the vacuum along +z. The slab is periodic in its plane, so two bonded atoms may be printed a cell apart. The minima and saddles are r²SCAN+rVV10's.", "the path's start": "Si11 8.98 7.95 14.96; Si12 11.28 7.96 15.54; Ge23 8.06 5.92 14.06; Ge24 11.79 6.05 14.11; Ge27 8.07 9.96 13.98; Ge28 11.74 9.82 14.03; Si159 8.74 8.45 17.86; Si160 10.17 6.84 18.77; H161 9.52 6.35 20.02; H162 10.31 5.71 17.82; H163 11.48 7.44 19.11; H164 7.46 8.64 18.61; H165 9.31 9.78 17.55; H166 8.15 7.89 16.52", "the saddle": "Si11 8.84 7.96 15.04; Si12 11.19 7.95 15.35; Ge23 8.05 5.91 14.06; Ge24 11.80 5.99 14.08; Ge27 8.06 9.97 13.99; Ge28 11.75 9.87 14.02; Si159 9.24 8.48 17.86; Si160 11.58 7.71 17.89; H161 11.56 8.25 19.31; H162 11.45 6.23 18.00; H163 13.03 8.03 17.61; H164 8.15 8.53 18.91; H165 9.28 9.88 17.34; H166 8.37 7.81 16.64", "the path's end": "Si11 8.72 7.96 15.26; Si12 11.12 7.95 15.25; Ge23 8.06 5.97 14.07; Ge24 11.79 5.97 14.05; Ge27 8.08 9.92 13.99; Ge28 11.75 9.89 13.98; Si159 7.87 8.05 17.43; Si160 11.98 7.99 17.43; H161 11.55 9.23 18.13; H162 11.49 6.82 18.19; H163 13.46 7.96 17.38; H164 6.39 8.14 17.39; H165 8.41 9.25 18.14; H166 8.26 6.84 18.20"}, "run_times": ["relaxations with the learned potential PET-MAD and D3(BJ) (158 atoms): 62 s on 8 vCPUs (Intel Xeon).", "search for the step's paths with the learned potential PET-MAD and D3(BJ) (166 atoms): 5,378 s on 16 vCPUs (AMD EPYC).", "r²SCAN+rVV10 relaxation in our DFT code, with the learned potential PET-MAD choosing the steps, 4 runs (158 to 166 atoms): 196 to 317 s each on 16 vCPUs (AMD EPYC, Intel Xeon).", "r²SCAN+rVV10 single point in our DFT code, with a search for lower electronic states, 7 runs (158 to 166 atoms): 282 to 464 s each on 16 vCPUs (AMD EPYC).", "r²SCAN+rVV10 relaxation of a molecule in our DFT code, with the learned potential PET-MAD choosing the steps (8 atoms): 16 s on 8 vCPUs (AMD EPYC).", "r²SCAN+rVV10 single point of a molecule in our DFT code, with a search for lower electronic states (8 atoms): 25 s on 8 vCPUs (AMD EPYC).", "r²SCAN+rVV10 search for saddles and their ends in our DFT code, with the learned potential PET-MAD choosing the steps (166 atoms): 3,834 s on 16 vCPUs (AMD EPYC).", "rev-vdW-DF2 single point of a molecule in our DFT code, with a search for lower electronic states (8 atoms): 11 s on 8 vCPUs (AMD EPYC).", "RPBE single point of a molecule in our DFT code, with a search for lower electronic states (8 atoms): 6 s on 8 vCPUs (AMD EPYC).", "HSE06-D3(BJ) single point of a molecule in our DFT code, with a search for lower electronic states (8 atoms): 13 s on 8 vCPUs (AMD EPYC).", "rev-vdW-DF2 single point in our DFT code, with a search for lower electronic states (158 atoms): 279 s on 16 vCPUs (AMD EPYC).", "RPBE single point in our DFT code, with a search for lower electronic states (158 atoms): 184 s on 16 vCPUs (AMD EPYC).", "HSE06-D3(BJ) single point in our DFT code, with a search for lower electronic states (158 atoms): 37 s on one H200.", "rev-vdW-DF2 single points on 3 structures in our DFT code, with a search for lower electronic states (166 atoms): 727 s on 16 vCPUs (AMD EPYC).", "RPBE single points on 3 structures in our DFT code, with a search for lower electronic states (166 atoms): 612 s on 16 vCPUs (AMD EPYC).", "HSE06-D3(BJ) single points on 3 structures in our DFT code, with a search for lower electronic states (166 atoms): 107 s on one H200.", "r²SCAN+rVV10 force constants by finite differences in our DFT code, 4 runs (158 to 166 atoms): 1,243 to 3,300 s each on 16 vCPUs (AMD EPYC, Intel Xeon).", "r²SCAN+rVV10 force constants by finite differences in our DFT code (8 atoms): 80 s on 8 vCPUs (AMD EPYC).", "single points of a molecule or a capped cluster in HSE06-D3(BJ), ωB97M-V, r²SCAN+rVV10, in a triple-zeta basis, in our DFT code, 5 runs (8 to 29 atoms): 5 to 65 s each on 8 vCPUs (AMD EPYC, Intel Xeon)."]}